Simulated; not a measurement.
{"formula": "TlScSnTe3", "space_group": "P2_1/m", "property": "relaxed structure and formation energy", "method": {"name": "r²SCAN+rVV10", "program": "our DFT code"}, "notes": ["A learned potential took the relaxation's first steps, and DFT finished it. No distortion of lower symmetry was looked for, except any that an order of spins or orbitals brings, so the crystal may be unstable against one.", "The values with spin–orbit coupling rest on a further run, with no atom moved. All the others leave it out. In our tests on six compounds, our DFT code and VASP differed by 0.01 eV per atom on average in the coupling's effect on the formation energy.", "The hull is built from a list of measured and predicted phases of these elements, in the same method. Most of those were relaxed by a learned potential and then loosely by DFT, which in a few left the potential's cell as it was.", "In our tests the cohesive energies of 22 transition metals missed by 0.4 eV per atom on average, and a compound carries its elements' errors in proportion.", "Without spin–orbit coupling, which lowers free atoms of Tl, Pb, Bi and Po, the cohesive energy is too high.", "A label such as Te1 counts that element's sites, in the structure's order.", "Our list of phases has no other structure of this formula, so none was compared.", "Its two gaps alone don't show whether spin–orbit coupling has inverted the bands.", "With spin–orbit coupling a gap in r²SCAN+rVV10 is usually too narrow, unless the bands are inverted, so it needn't be nearer the real one than the gap without."], "caution": "Some of these results are doubtful; see the notes after them.", "structure": {"cell": {"a": 9.497, "b": 4.26, "c": 9.804, "beta": 102.12}, "sites": [["Tl", "2e", 0.1761, 0.25, 0.2017], ["Sc", "2e", 0.6388, 0.25, 0.1559], ["Sn", "2e", 0.1288, 0.25, 0.5394], ["Te", "2e", 0.1374, 0.25, 0.8362], ["Te", "2e", 0.5749, 0.25, 0.8548], ["Te", "2e", 0.6613, 0.25, 0.4605]], "relaxed_in": "r²SCAN+rVV10", "before_relaxation": {"source": "a calculated one from the Alexandria database", "space_group": "P2_1/m", "cell": {"a": 9.632, "b": 4.296, "c": 10.004, "beta": 102.56}, "sites": [["Tl", "2e", 0.1808, 0.25, 0.2017], ["Sc", "2e", 0.6395, 0.25, 0.1557], ["Sn", "2e", 0.1311, 0.25, 0.5427], ["Te", "2e", 0.1403, 0.25, 0.8366], ["Te", "2e", 0.5735, 0.25, 0.8577], ["Te", "2e", 0.6593, 0.25, 0.456]]}}, "values": {"formation_energy_eV_per_atom": -0.783, "energy_above_hull_meV_per_atom": 31, "cohesive_energy_eV_per_atom": 3.71, "band_gap_eV": 0.36, "gap_is_direct": false, "least_direct_gap_eV": 0.62, "density_g_per_cm3": 6.43, "volume_Å3_per_atom": 32.32, "magnetic_order": "none", "formation_energy_with_spin_orbit_eV_per_atom": -0.754, "band_gap_with_spin_orbit_eV": 0.23, "least_direct_gap_with_spin_orbit_eV": 0.54, "dimensions_of_bonding": 3, "is_polar": false, "nearest_neighbours_Å": {"Sc–Te": 2.89, "Sn–Te": 2.89, "Tl–Te": 3.31}, "neighbours": {"Tl": "7 Te at 3.31 to 3.97 Å and 1 Sn at 3.43 Å", "Sc": "6 Te at 2.89 to 3.00 Å [ScTe₆ octahedron, angles 86 to 94°]", "Sn": "3 Te (1 at 2.89 and 2 at 2.92 Å), 2 Sn at 3.21 Å and 1 Tl at 3.43 Å", "Te1": "1 Sn at 2.89 Å, 2 Sc at 3.00 Å and 3 Tl (1 at 3.52 and 2 at 3.62 Å)", "Te2": "3 Sc (1 at 2.89 and 2 at 2.93 Å) and 2 Tl at 3.31 Å", "Te3": "2 Sn at 2.92 Å, 1 Sc at 2.95 Å and 2 Tl at 3.97 Å"}, "shortest_distances_of_other_pairs_Å": {"Sc–Sn": 3.95}, "lowest_mixture_of_other_formulas": [{"formula": "TlScTe2", "space_group": "R-3m", "share_of_atoms": 0.667, "formation_energy_eV_per_atom": -1.079, "structure_is_from": "the Materials Project"}, {"formula": "SnTe", "space_group": "Fm-3m", "share_of_atoms": 0.333, "formation_energy_eV_per_atom": -0.283, "structure_is_from": "the Materials Project"}], "energy_above_that_mixture_meV_per_atom": 31}, "notes_on_the_results": {"notes": ["With a gap as narrow as this crystal's, r²SCAN+rVV10 can put the wrong valley lowest, as it does in Ge.", "Through its 7 Te, Tl shares faces with 2 Tl, edges with 2 Tl, 4 Sc and 1 Sn, and corners with 6 Sc and 5 Sn. Through its 6 Te, Sc shares edges with 4 Tl, 4 Sc and 2 Sn, and corners with 6 Tl. Through its 3 Te, Sn shares edges with 1 Tl and 2 Sc, and corners with 5 Tl and 2 Sn (Sn–Te–Sn 94°).", "The formation energy is relative to hcp Tl, hcp Sc (ferromagnetic in r²SCAN+rVV10, unlike the real metal; the moments lower that metal by about 40 meV per Sc atom), grey Sn and trigonal Te.", "No moments survive from a start with parallel spins.", "The band gap is indirect, from Γ to a point near k = (0.1, 0.43, −0.02). The least direct gap lies at a point near k = (0.03, 0, 0.03). Here k is in the reciprocal axes of the conventional cell.", "In r²SCAN+rVV10, a gap as narrow as this crystal's is often half the real one, or less."], "on_the_method": {"known_error": "On compounds with a large volume per atom in our tests, it missed measured formation enthalpies by 0.06 eV per atom and volumes by 1.7% on average. Its competing phases and elements may have used any of our builds. Put on one zero, their energies agreed within 0.13 meV per atom in nine of ten, but about one magnetic run in fifty ended in another state."}}, "run_times": {"relaxation_and_ground_state": ["The learned potential PET-MAD, first guess at the structure, which DFT may not use (12 atoms): 10 s on 4 vCPUs (Intel Xeon).", "Our DFT code, r²SCAN+rVV10 single point, 2 runs (12 atoms): 14 s (36 k-points) and 24 s (24 k-points, spin-polarised) on 4 vCPUs (Intel Xeon).", "Our DFT code, r²SCAN+rVV10 single point (12 atoms, 128 k-points): 16 s on 16 vCPUs (Intel Xeon).", "Our DFT code, r²SCAN+rVV10 relaxation, 2 runs (12 atoms): 8 s (100 k-points, 2 steps) and 53 s (48 k-points, 10 steps) on 16 vCPUs (Intel Xeon).", "Our DFT code, r²SCAN+rVV10 single point with band energies, 4 runs (12 atoms, 70 k-points): from 9 s (bands at 13 k-points) to 27 s (bands at 125 k-points) on 16 vCPUs (Intel Xeon), summing to 61 s.", "Our DFT code, r²SCAN+rVV10+SOC single point with band energies, 2 runs (12 atoms, 36 k-points): 21 s (bands at 15 k-points) and 24 s (with a search for the band edges over many further k-points) on 16 vCPUs (Intel Xeon).", "Together these used 52 vCPU-minutes."]}}